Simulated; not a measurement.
{"formula": "C13H23BrO", "space_group": "P2_1", "property": "spin–orbit splittings at the band edges", "method": {"name": "r²SCAN with spin–orbit coupling", "program": "dft", "known_error": "In our tests on 11 semiconductors with no atom heavier than tellurium, r²SCAN's split-off energies were typically 5% under the measured ones (in Carrier and Wei, arXiv:cond-mat/0403409), while its gaps are usually too narrow, and its spin splittings have had only one test against measurement (Sakano et al., arXiv:1205.3005)."}, "notes": ["The bands, and so the gap, were made self-consistent with spin–orbit coupling, with no atom moved.", "Coordinates of k are in the reciprocal axes of the conventional cell.", "The remaining notes are on the crystal's structure and ground state.", "In a crystal of molecules, the gap in r²SCAN+rVV10 was typically 35 to 45% narrower than by G₀W₀ in our tests."], "values": {"r²SCAN_gap_without_the_coupling_eV": 4.4, "r²SCAN_gap_with_the_coupling_eV": 4.4, "valence_top_at": "near k = (0, 0, 0.17)", "conduction_bottom_at": "near k = (0, 0, 0.17)", "valence_spin_splitting_meV": 1, "valence_spin_splitting_coefficient_α_eV_Å": "under 0.05", "conduction_spin_splitting_meV": 0, "conduction_spin_splitting_coefficient_α_eV_Å": "under 0.05"}, "structure": {"cell": {"a": 6.524, "b": 7.87, "c": 12.064, "beta": 96.72}, "sites": [["C", "2a", 0.0249, -0.0016, 0.1822], ["C", "2a", 0.0302, 0.8823, 0.2837], ["C", "2a", 0.0444, 0.9881, 0.3904], ["C", "2a", 0.1577, 0.266, 0.7264], ["C", "2a", 0.181, 0.2372, 0.0858], ["C", "2a", 0.2059, 0.1239, 0.1896], ["C", "2a", 0.2082, 0.231, 0.2967], ["C", "2a", 0.2244, 0.1127, 0.398], ["C", "2a", 0.3179, 0.5, 0.3996], ["C", "2a", 0.3243, 0.388, 0.0889], ["C", "2a", 0.3391, 0.4836, 0.198], ["C", "2a", 0.3668, 0.3789, 0.3067], ["C", "2a", 0.4097, 0.8187, 0.6641], ["H", "2a", 0.0279, 0.9217, 0.1063], ["H", "2a", 0.0251, 0.2919, 0.0794], ["H", "2a", 0.0594, 0.9034, 0.4631], ["H", "2a", 0.055, 0.2917, 0.29], ["H", "2a", 0.1006, 0.5583, 0.6078], ["H", "2a", 0.1208, 0.5694, 0.8273], ["H", "2a", 0.1539, 0.1818, 0.6541], ["H", "2a", 0.1661, 0.186, 0.8011], ["H", "2a", 0.1706, 0.8052, 0.2872], ["H", "2a", 0.1569, 0.5416, 0.3874], ["H", "2a", 0.1886, 0.1606, 0.0107], ["H", "2a", 0.1895, 0.5494, 0.1947], ["H", "2a", 0.2288, 0.1872, 0.4747], ["H", "2a", 0.3001, 0.3408, 0.7309], ["H", "2a", 0.2796, 0.4736, 0.0194], ["H", "2a", 0.305, 0.9273, 0.6632], ["H", "2a", 0.3464, 0.4405, 0.4816], ["H", "2a", 0.3694, 0.0421, 0.4025], ["H", "2a", 0.3649, 0.7245, 0.7225], ["H", "2a", 0.3977, 0.9677, 0.1284], ["H", "2a", 0.3899, 0.7628, 0.5806], ["H", "2a", 0.4162, 0.6128, 0.4008], ["H", "2a", 0.4559, 0.5836, 0.2003], ["O", "2a", 0.3963, 0.0314, 0.1971], ["Br", "2a", 0.3949, 0.8188, 0.9507]], "relaxed_in": "r²SCAN+rVV10", "starting_structure": "a measured one from the Crystallography Open Database"}, "ground_state": {"method": "r²SCAN+rVV10", "program": "dft", "energy_above_hull_meV_per_atom": 73, "magnetic_order": "none"}, "notes_on_the_results": {"notes": ["Without the coupling, neither edge is a threefold level that lies clear of the other bands, so no split-off energy is given.", "Spins at the valence edge: the band's two branches lie within 1 meV of each other. Near Γ they have no splitting that is linear in k, or one with a coefficient under 0.05 eV Å. The fit gives about 0.007, which is too small to be resolved here.", "Spins at the conduction edge: the band's two branches lie within 1 meV of each other. Near the zone-boundary point k = (0, 0, 0.5) they have no splitting that is linear in k, or one with a coefficient under 0.05 eV Å. The fit gives about 0.049, which is too small to be resolved here.", "The remaining notes are on the crystal's structure and ground state.", "Its volume ends 6% smaller than in the measured structure from which it began. The calculation leaves out thermal and zero-point expansion."]}, "run_times": {"this_property": ["r²SCAN single point, 2 runs (76 atoms): 11 s (16 k-points) and 39 s (75 k-points) on 16 vCPUs.", "r²SCAN single point with band energies, 4 runs (76 atoms, 16 k-points): from 8 s (bands at 8 k-points) to 45 s (bands at 38 k-points) on 16 vCPUs, summing to 1.8 min.", "r²SCAN+SOC single point with band energies (76 atoms, 16 k-points, with a search for the band edges over many further k-points): 91 s on 16 vCPUs (AMD EPYC).", "Together these used 66 vCPU-minutes."]}}